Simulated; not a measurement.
{"film": "amorphous In–Ga–Zn oxide (In:Ga:Zn = 2:1:2)", "defect": "an oxygen vacancy", "method": "Plane-wave PAW DFT in VASP 6.6.1, with the potentials In_d, Ga_d_GW, Zn, O and H, at 450 eV, in a periodic amorphous cell of about 72 metal atoms, made self-consistent at the one k-point (¼, ¼, ¼). Each run begins with a rough one in PBEsol, which in a charged cell gives a BRMIX warning, as it starts from neutral atoms. Every run is a single point at a structure that r²SCAN relaxed in our DFT code, in a cell that a learned potential had quenched. A defect's structure is a minimum from a search about one site. It needn't be the lowest there, nor its charge the stable one. The cell has one defect for about 100 O, and a uniform background cancels any charge. Its O are matched to the perfect film's by the least movement, which also names any vacant site, and a distance from the defect is from the nearest of that site and its H. The O K edge is the absorption of X-rays by one O's 1s electron, in the dipole approximation, as the mean of three polarisations. The cell is made self-consistent, without spin, with a whole 1s electron or half of one taken from that O and from the cell, in the meta-GGA r²SCAN or LAK. With that density held, the empty levels are found at four special k-points. A line's energy is its level, plus the cost in total energy of the whole hole in the same functional, plus one constant for each method, which puts crystalline ZnO's highest peak at 537.6 eV, the median of seven published spectra, which span 1.1 eV. Lines are Gaussians, 1 eV wide at half height, and there are no vibrations or excitations of a second electron. Everything is for 528 to 548 eV. The edge is where the cross-section first reaches 0.25 Mb, the mean energy is weighted by it, and a peak is a maximum that stands out by 3% of the highest. An initial-state shift is the depth of r²SCAN's 1s level with no hole, less the mean in the perfect cell. For that, the levels of the half of the atoms that lie furthest from the defect are aligned with the perfect cell's. The O is the hydroxyl's, or at a vacancy the one within 4 Å whose level the vacancy changes most, up or down. It's compared with the O at the same site of the perfect film. A film's spectrum would be the mean over all its O. The initial-state shifts aren't corrected for the charged defect's periodic images or background. In, Ga and Zn count as bonded to O within 2.65, 2.35 and 2.5 Å, and to H within 2.45, 2.2 and 2.25, and H to O within 1.3.", "film's_making": "The film is modelled by 7 cubic, periodic and stoichiometric cells of 161 atoms, with no surface and no hydrogen of their own. A learned potential cooled each from a melt, at 10 K/ps from 1,900 to 700 K, at no pressure. 1 more of this film's cells was dropped for beginning to crystallise. r²SCAN relaxed the cells to zero pressure, though a cube keeps a shear stress of about 1 GPa, and aged them: it put a vacancy (neutral, and +2) or a proton at each O, or a hydride beside each metal atom, relaxed, undid that and relaxed again, and kept any form that was over 0.04 eV lower with no O–O or metal–metal bond. A wider search can still find lower ones. A sputtered or ALD film isn't made so, and its structure may differ.", "known_errors": "At three sites in r²SCAN with a whole hole, a 3×3×3 mesh in place of the four k-points changed the cross-section by 1% on average, and moved the edge and peaks by at most 0.1 eV, though a faint peak can come or go. No larger cell was tried, and no second code has repeated a spectrum.", "lab_check": "Six measured peaks of crystalline β-Ga₂O₃, In₂O₃ and Mg(OH)₂ were compared with our nearest ones. On the scale that we had fixed beforehand, from the highest peaks of ZnO and MgO, r²SCAN's with a whole hole were 1.0 eV off on average, or 30% of the peaks' spacing, which misses our bar of 15%. That matched different peaks of MgO, so after seeing the spectra we set the scale here on ZnO alone. On it the miss is 0.5 eV (15%) with a whole hole in either functional, which is no fresh test. Half a hole does as well on the oxides, but gives no separate first peak in the hydroxide. The heights weren't checked, and we found no measured spectrum of a film like these or of a defect.", "series": "O K edges: oxygen vacancies in amorphous In–Ga–Zn oxide (In:Ga:Zn = 2:1:2)", "cell": {"name": "cell 7, site 159", "atoms_with_no_defect": "In28 Ga14 Zn28 O91", "side_Å": 12.69, "film's_density_g/cm³": 6.03}, "charge": "+2", "metals_about_the_vacant_site_in_the_perfect_film": "In2GaZn", "atoms_within_4_Å_of_the_defect_or_described_below,_by_their_numbers_in_this_cell,_xyz_in_Å": "the vacant site: 0.00 0.00 0.00; Ga 34: -0.98 -0.44 1.16; O 108: 0.05 1.16 1.20; O 109: -0.95 -1.76 -0.18; Zn 69: 0.13 -1.10 -1.79; In 14: 0.95 2.41 -0.27; O 101: 1.92 -0.39 -1.99; In 1: 1.93 0.09 2.02; O 86: 0.09 -0.99 2.63; O 111: 2.57 1.13 0.31; O 98: -2.73 0.04 0.87; O 131: 0.11 2.53 -2.12; Zn 63: -1.41 2.31 2.00; O 78: -1.99 2.85 0.16; O 126: -0.42 0.05 -3.56; O 74: 3.08 -1.40 1.25; In 4: 3.54 -0.53 -0.73; O 140: 0.63 -2.97 -2.19; In 9: -3.40 -1.88 0.07; In 20: -0.14 -3.96 -0.43", "O": "atom 108", "is": "the most changed O within 4 Å", "neighbours_(and_how_many_O_each_metal_has)": "Ga at 1.90 Å (4 O), Zn at 2.02 Å (4 O), In at 2.13 Å (5 O), In at 2.32 Å (5 O)", "from_the_defect_Å": 1.67, "in_the_perfect_film": "Zn at 1.96 Å (5 O), Zn at 1.99 Å (5 O), In at 2.11 Å (6 O), In at 2.25 Å (6 O)", "moved_from_there_Å": 1.17, "initial-state_shift_in_r²SCAN_eV": 0.53, "of_which_the_change_from_the_perfect_film_eV": 0.89, "absorption_in_the_perfect_film": {"cross-section_in_Mb_at_every_0.5_eV_from_528_eV": {"r²SCAN, whole hole": "0.00 0.00 0.00 0.00 0.01 0.02 0.06 0.14 0.28 0.49 0.71 0.82 0.75 0.67 0.72 0.73 0.74 0.86 0.85 0.72 0.68 0.75 0.78 0.77 0.76 0.73 0.60 0.49 0.46 0.44 0.40 0.38 0.37 0.34 0.35 0.39 0.41 0.39 0.35 0.35 0.35", "r²SCAN, half a hole": "0.00 0.00 0.00 0.01 0.02 0.06 0.11 0.19 0.32 0.53 0.78 0.85 0.68 0.62 0.71 0.76 0.89 0.99 0.88 0.77 0.81 0.86 0.89 0.94 1.00 0.91 0.74 0.68 0.64 0.58 0.55 0.50 0.43 0.40 0.43 0.46 0.45 0.43 0.43 0.45 0.42", "LAK, whole hole": "0.00 0.00 0.00 0.00 0.01 0.03 0.07 0.15 0.28 0.49 0.69 0.79 0.73 0.66 0.71 0.71 0.73 0.81 0.79 0.69 0.67 0.73 0.74 0.73 0.73 0.70 0.58 0.47 0.44 0.42 0.39 0.38 0.36 0.33 0.34 0.39 0.40 0.37 0.34 0.34 0.35"}, "peaks_in_eV_(and_Mb)": {"r²SCAN, whole hole": "533.5 (0.82), 536.7 (0.88), 538.9 (0.78), 546.0 (0.41)", "r²SCAN, half a hole": "533.3 (0.86), 536.5 (0.99), 540.0 (1.00), 545.6 (0.46)", "LAK, whole hole": "533.5 (0.79), 536.7 (0.82), 538.7 (0.74), 545.9 (0.40)"}, "edge_eV": {"r²SCAN, whole hole": 531.91, "r²SCAN, half a hole": 531.77, "LAK, whole hole": 531.89}, "mean_energy_eV": {"r²SCAN, whole hole": 538.81, "r²SCAN, half a hole": 539.04, "LAK, whole hole": 538.8}}, "absorption_with_the_defect": {"cross-section_in_Mb_at_every_0.5_eV_from_528_eV": {"r²SCAN, whole hole": "0.00 0.00 0.00 0.00 0.00 0.00 0.02 0.07 0.23 0.49 0.79 1.01 1.14 1.14 1.01 0.82 0.67 0.64 0.57 0.54 0.57 0.61 0.67 0.58 0.47 0.41 0.40 0.43 0.44 0.44 0.42 0.42 0.46 0.44 0.38 0.35 0.41 0.48 0.47 0.44 0.41", "r²SCAN, half a hole": "0.00 0.00 0.00 0.00 0.00 0.01 0.05 0.14 0.28 0.48 0.71 0.97 1.13 1.13 1.11 0.98 0.90 0.80 0.73 0.72 0.73 0.84 0.83 0.69 0.56 0.48 0.49 0.52 0.52 0.50 0.49 0.55 0.56 0.48 0.40 0.43 0.51 0.53 0.51 0.48 0.47", "LAK, whole hole": "0.00 0.00 0.00 0.00 0.00 0.00 0.02 0.09 0.26 0.53 0.80 0.99 1.12 1.10 0.97 0.79 0.64 0.60 0.54 0.51 0.53 0.58 0.64 0.55 0.45 0.40 0.39 0.41 0.42 0.42 0.41 0.41 0.45 0.44 0.38 0.35 0.41 0.48 0.47 0.43 0.40"}, "peaks_in_eV_(and_Mb)": {"r²SCAN, whole hole": "534.2 (1.16), 538.9 (0.67), 544.1 (0.46), 546.7 (0.48)", "r²SCAN, half a hole": "534.1 (1.14), 538.7 (0.86), 543.8 (0.57), 546.4 (0.53)", "LAK, whole hole": "534.1 (1.13), 538.9 (0.64), 544.1 (0.46), 546.6 (0.48)"}, "edge_eV": {"r²SCAN, whole hole": 532.05, "r²SCAN, half a hole": 531.91, "LAK, whole hole": 531.97}, "mean_energy_eV": {"r²SCAN, whole hole": 538.74, "r²SCAN, half a hole": 538.86, "LAK, whole hole": 538.71}}, "change_from_the_perfect_film_eV": {"edge": {"r²SCAN, whole hole": 0.14, "r²SCAN, half a hole": 0.14, "LAK, whole hole": 0.08}, "mean energy": {"r²SCAN, whole hole": -0.07, "r²SCAN, half a hole": -0.18, "LAK, whole hole": -0.08}}, "run_times": ["r²SCAN ground state, with core levels and field gradients, in VASP, 2 runs (160 to 161 atoms): 413 to 686 s each on 16 vCPUs (AMD EPYC).", "r²SCAN single point with a core hole, and its absorption at that density, in VASP, 2 runs (160 to 161 atoms): 2,451 to 2,789 s each on 16 vCPUs (AMD EPYC, Intel Xeon).", "r²SCAN single point with half a core hole, and its absorption at that density, in VASP, 2 runs (160 to 161 atoms): 1,551 to 2,550 s each on 16 vCPUs (AMD EPYC).", "LAK single point with a core hole, and its absorption at that density, in VASP, 2 runs (160 to 161 atoms): 1,547 to 2,271 s each on 16 vCPUs (Intel Xeon).", "LAK ground state, with core levels and field gradients, in VASP, 2 runs (160 to 161 atoms): 616 to 854 s each on 16 vCPUs (Intel Xeon)."]}